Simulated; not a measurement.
{"formula": "C28H24O4S4", "space_group": "P-1", "property": "relaxed structure and formation energy", "method": {"name": "r²SCAN+rVV10", "program": "dft", "known_error": "On molecular and organic crystals with hydrogen in our tests, none with a Hubbard U, it put 14 formation energies 0.1 eV per atom below their measured enthalpies, and made volumes 5% too small, on average. Its competing phases and elements may have used any of our builds. Put on one zero, their energies agreed within 0.13 meV per atom in nine of ten, but about one magnetic run in fifty ended in another state."}, "notes": ["The hull is built from a list of measured and predicted phases of these elements, in the same method. Most of those were relaxed by a learned potential and then loosely by DFT, which in a few left the potential's cell as it was.", "The formation energy leaves out zero-point energy, which matters with so much hydrogen.", "The cohesive energy is relative to free atoms, and not to free molecules.", "An organic compound can lie far above the hull and still keep, since its bonds change only over high barriers.", "The groups are judged by their atoms' distances, and leave out bonds to metals.", "A label such as C1 counts that element's sites, in the structure's order.", "The formation energy is relative to graphite, H₂ molecules, O₂ molecules and orthorhombic S₈.", "Our list of phases has no other structure of this formula, so none was compared.", "In a crystal of molecules, the gap in r²SCAN+rVV10 was typically 35 to 45% narrower than by G₀W₀ in our tests."], "values": {"formation_energy_eV_per_atom": -0.095, "energy_above_hull_meV_per_atom": 205, "cohesive_energy_eV_per_atom": 5.02, "band_gap_eV": 3.17, "gap_is_direct": true, "least_direct_gap_eV": 3.17, "density_g_per_cm3": 1.49, "volume_Å3_per_atom": 10.29, "magnetic_order": "none", "covalent_groups_of_non_metals_per_formula_unit": {"C28H24O4S4": 1}, "dimensions_of_bonding": 0, "is_polar": false, "nearest_neighbours_Å": {"H–O": 0.98, "C–H": 1.08, "C–O": 1.34, "C–C": 1.39, "C–S": 1.76}, "neighbours": {"C1, C2, C4, C5, C10 and C13": "1 H at 1.08 to 1.09 Å and 2 C at 1.39 to 1.40 Å (C–C–C 119 to 121°)", "C3, C6, C8 and C14": "2 C at 1.39 to 1.41 Å (119 to 121° apart) and 1 S at 1.76 to 1.78 Å", "C7 and C11": "1 O at 1.34 to 1.37 Å and 2 C at 1.40 to 1.41 Å", "C9": "2 H at 1.09 Å (109° apart), 1 O at 1.45 Å and 1 C at 1.51 Å (O–C–C 107°)", "C12": "3 H at 1.09 Å and 1 C at 1.51 Å", "H1, H2, H3, H4, H5, H6, H7, H8, H9, H11 and H12": "1 C at 1.08 to 1.09 Å", "H10": "1 O at 0.98 Å, facing 1 O at 1.86 Å (O–H···O 158°)", "O1": "2 C at 1.37 and 1.45 Å (115° apart)", "O2": "1 H at 0.98 Å and 1 C at 1.34 Å", "S1 and S2": "2 C at 1.76 to 1.78 Å (102 to 110° apart)"}, "lowest_mixture_of_other_formulas": [{"formula": "C", "share_of_atoms": 0.4}, {"formula": "CH4", "space_group": "I-43m", "share_of_atoms": 0.333, "formation_energy_eV_per_atom": -0.258, "structure_is_from": "the Materials Project"}, {"formula": "H2O", "space_group": "R-3", "share_of_atoms": 0.2, "formation_energy_eV_per_atom": -1.067, "structure_is_from": "the Materials Project"}, {"formula": "S", "share_of_atoms": 0.067}], "energy_above_that_mixture_meV_per_atom": 205}, "structure": {"cell": {"a": 8.851, "b": 8.815, "c": 9.764, "alpha": 65.81, "beta": 74.03, "gamma": 63.38}, "sites": [["C", "2i", 0.0247, 0.2083, 0.2498], ["C", "2i", 0.0455, 0.2735, 0.0932], ["C", "2i", 0.0654, 0.7165, 0.991], ["C", "2i", 0.1104, 0.8448, 0.675], ["C", "2i", 0.1583, 0.5893, 0.4165], ["C", "2i", 0.1749, 0.5473, 0.2885], ["C", "2i", 0.2049, 0.7652, 0.9154], ["C", "2i", 0.2258, 0.8297, 0.7573], ["C", "2i", 0.2817, 0.887, 0.0505], ["C", "2i", 0.281, 0.4883, 0.5165], ["C", "2i", 0.3191, 0.4033, 0.2581], ["C", "2i", 0.4215, 0.8322, 0.1414], ["C", "2i", 0.4201, 0.3421, 0.4898], ["C", "2i", 0.4393, 0.2985, 0.3625], ["H", "2i", 0.0467, 0.7023, 0.4367], ["H", "2i", 0.1133, 0.2015, 0.3121], ["H", "2i", 0.1489, 0.3185, 0.0346], ["H", "2i", 0.1307, 0.8949, 0.5527], ["H", "2i", 0.1584, 0.9061, 0.1196], ["H", "2i", 0.2709, 1.0102, 0.9537], ["H", "2i", 0.2666, 0.5223, 0.6153], ["H", "2i", 0.393, 0.9361, 0.1887], ["H", "2i", 0.4328, 0.7056, 0.2336], ["H", "2i", 0.4557, 0.2996, 0.1072], ["H", "2i", 0.4563, 0.1848, 0.9288], ["H", "2i", 0.4851, 0.7417, 0.4318], ["O", "2i", 0.3247, 0.7431, 0.9931], ["O", "2i", 0.3352, 0.3689, 0.1319], ["S", "2i", -0.0021, 0.6639, 0.186], ["S", "2i", 0.3949, 0.9035, 0.6588]], "relaxed_in": "r²SCAN+rVV10", "before_relaxation": {"source": "a measured one from the Crystallography Open Database", "space_group": "P-1", "cell": {"a": 8.98, "b": 9.254, "c": 9.852, "alpha": 66.04, "beta": 74.03, "gamma": 62.74}, "sites": [["C", "2i", 0.0113, 0.2141, 0.2541], ["C", "2i", 0.0342, 0.2747, 0.1012], ["C", "2i", 0.0727, 0.7154, 0.986], ["C", "2i", 0.1217, 0.8365, 0.676], ["C", "2i", 0.1634, 0.5756, 0.4145], ["C", "2i", 0.1784, 0.5418, 0.2843], ["C", "2i", 0.2083, 0.764, 0.9153], ["C", "2i", 0.2317, 0.8247, 0.7606], ["C", "2i", 0.2751, 0.886, 0.051], ["C", "2i", 0.2831, 0.4731, 0.5143], ["C", "2i", 0.3193, 0.402, 0.2541], ["C", "2i", 0.4091, 0.8362, 0.1444], ["C", "2i", 0.4176, 0.3326, 0.4871], ["C", "2i", 0.4372, 0.2964, 0.3575], ["H", "2i", 0.066, 0.673, 0.43], ["H", "2i", 0.074, 0.217, 0.312], ["H", "2i", 0.116, 0.325, 0.062], ["H", "2i", 0.146, 0.875, 0.566], ["H", "2i", 0.166, 0.904, 0.113], ["H", "2i", 0.281, 0.974, 0.962], ["H", "2i", 0.296, 0.486, 0.614], ["H", "2i", 0.3814, 0.9311, 0.1832], ["H", "2i", 0.4144, 0.7289, 0.2302], ["H", "2i", 0.434, 0.336, 0.096], ["H", "2i", 0.4793, 0.1849, 0.9182], ["H", "2i", 0.496, 0.733, 0.451], ["O", "2i", 0.3228, 0.7438, 0.9986], ["O", "2i", 0.3324, 0.3744, 0.1252], ["S", "2i", 0.0036, 0.664, 0.1793], ["S", "2i", 0.3982, 0.8959, 0.6672]]}}, "measured": ["Measured at 293 K: a = 8.980 Å, b = 9.254 Å, c = 9.852 Å, α = 66.04°, β = 74.03° and γ = 62.74° (Journal of Organic Chemistry, 2007; COD 4024161). The relaxed volume is 6.6% smaller. In the measured cell, the relaxed fractional coordinates put every atom but H within 0.15 Å of its measured place, and every H within 0.35 Å. A measured place of H is often rough, above all where it was found with X-rays, which hardly see H and put it too near the atom that it is bonded to."], "notes_on_the_results": {"notes": ["DFT reaches this structure both by itself and after a learned potential has taken the relaxation's first steps. No distortion of lower symmetry was looked for, except any that an order of spins or orbitals brings, so the crystal may be unstable against one.", "Its volume ends 7% smaller than in the measured structure from which it began. The calculation leaves out thermal and zero-point expansion.", "The strongest bonds, judged by their lengths, form separate C₂₈H₂₄O₄S₄ groups, and the shortest contact between those is H–H at 2.28 Å. Between atoms other than H it is C–O at 3.19 Å.", "No moments survive from a start with parallel spins.", "The band gap is direct, at a point near k = (0.07, 0.27, 0.43). The valence bands are as high at the zone-boundary point k = (0, 0.5, 0.5), to within 0.01 eV. Here k is in the reciprocal axes of the conventional cell."]}, "run_times": {"relaxation_and_ground_state": ["The learned potential PET-MAD, first guess at the structure, which DFT may not use (60 atoms): 32 s on 4 vCPUs (Intel Xeon).", "r²SCAN+rVV10 single point, 2 runs (60 atoms, 18 k-points, spin-polarised): 14 to 15 s each on 16 vCPUs (AMD EPYC).", "r²SCAN+rVV10 relaxation, 4 runs (60 atoms): from 11 s (18 k-points, 2 steps) to 32 s (18 k-points, 13 steps) on 16 vCPUs, summing to 98 s.", "r²SCAN+rVV10 single point with band energies, 2 runs (60 atoms, 18 k-points): 13 s (bands at 24 k-points) and 30 s (bands at 97 k-points) on 16 vCPUs (AMD EPYC).", "Together these used 47 vCPU-minutes."]}}